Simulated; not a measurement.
{"formula": "Ti4Pd4Zn", "space_group": "I4/mmm", "property": "relaxed structure and formation energy", "method": {"name": "r²SCAN", "program": "dft", "known_error": "On alloys and other crystals with few anions or none in our tests, it missed measured formation enthalpies by 0.05 eV per atom and volumes by 1.5% on average. Its competing phases and elements may have used any of our builds. Put on one zero, their energies agreed within 0.13 meV per atom in nine of ten, but about one magnetic run in fifty ended in another state."}, "notes": ["A learned potential took the relaxation's first steps, and DFT finished it. No distortion of lower symmetry was looked for, except any that an order of spins or orbitals brings, so the crystal may be unstable against one.", "The hull is built from a list of measured and predicted phases of these elements, in the same method. Most of those were relaxed by a learned potential and then loosely by DFT, which in a few left the potential's cell as it was.", "In our tests the cohesive energies of 22 transition metals missed by 0.4 eV per atom on average, and a compound carries its elements' errors in proportion.", "The states at the Fermi level are averaged over about 0.1 eV.", "The formation energy is relative to ω-Ti (lower in r²SCAN than its usual form), fcc Pd (ferromagnetic in r²SCAN, unlike the real metal; the moments lower that metal by about 10 meV per Pd atom) and hcp Zn.", "Our list of phases has no other structure of this formula, so none was compared."], "values": {"formation_energy_eV_per_atom": -0.472, "energy_above_hull_meV_per_atom": 90, "cohesive_energy_eV_per_atom": 4.54, "band_gap_eV": 0.0, "states_at_fermi_level_per_eV_per_atom": 0.79, "unenhanced_sommerfeld_coefficient_mJ_per_K2_per_mol_of_atoms": 1.87, "density_g_per_cm3": 8.25, "volume_Å3_per_atom": 15.26, "magnetic_order": "none", "dimensions_of_bonding": 3, "is_polar": false, "nearest_neighbours_Å": {"Ti–Pd": 2.75, "Pd–Zn": 2.77}, "neighbours": {"Ti": "6 Pd (4 at 2.75 and 2 at 2.82 Å), 1 Zn at 2.79 Å and 5 Ti (4 at 2.80 and 1 at 2.90 Å) [cuboctahedron]", "Pd": "6 Ti (4 at 2.75 and 2 at 2.82 Å), 2 Zn at 2.77 Å and 4 Pd (2 at 2.77 and 2 at 2.82 Å) [cuboctahedron]", "Zn": "8 Pd at 2.77 Å and 4 Ti at 2.79 Å [cuboctahedron]"}, "shortest_distances_of_other_pairs_Å": {"Zn–Zn": 3.83}, "lowest_mixture_of_other_formulas": [{"formula": "Ti2Pd3Zn", "space_group": "P4mm", "share_of_atoms": 0.667, "formation_energy_eV_per_atom": -0.617, "structure_is_by_analogy": true}, {"formula": "Ti2Pd", "space_group": "I4/mmm", "share_of_atoms": 0.333, "formation_energy_eV_per_atom": -0.453, "structure_is_from": "the Materials Project"}], "energy_above_that_mixture_meV_per_atom": 90}, "structure": {"cell": {"a": 8.466, "c": 3.833}, "sites": [["Ti", "8i", 0.329, 0, 0], ["Pd", "8h", 0.3334, 0.3334, 0], ["Zn", "2a", 0, 0, 0]], "relaxed_in": "r²SCAN", "before_relaxation": {"source": "a calculated one from the Alexandria database", "space_group": "I4/mmm", "cell": {"a": 8.523, "c": 3.86}, "sites": [["Ti", "8i", 0.3302, 0, 0], ["Pd", "8h", 0.3332, 0.3332, 0], ["Zn", "2a", 0, 0, 0]]}}, "notes_on_the_results": {"notes": ["No lower state came from starting with parallel or opposed spins."]}, "run_times": {"relaxation_and_ground_state": ["The learned potential PET-MAD, first guess at the structure, which DFT may not use (9 atoms): 11 s on 4 vCPUs (AMD EPYC).", "r²SCAN single point, 8 runs (9 atoms): from 12 s (320 k-points, light settings) to 54 s (320 k-points, spin-polarised, light settings) on 4 vCPUs (Intel Xeon), summing to 3.1 min.", "r²SCAN single point, 3 runs (18 atoms, 160 k-points, spin-polarised, light settings): 11 to 35 s each on 16 vCPUs, summing to 65 s.", "r²SCAN relaxation (9 atoms, 320 k-points, 5 steps): 27 s on 4 vCPUs (Intel Xeon).", "r²SCAN single point with band energies (9 atoms, 320 k-points, bands at 159 k-points): 9 s on 16 vCPUs (AMD EPYC).", "Together these used 35 vCPU-minutes."]}}